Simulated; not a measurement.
{"formula": "MgAu3Zn4", "space_group": "Immm", "property": "plasma frequency and Fermi velocity", "method": {"name": "r²SCAN", "program": "The DFT code and BoltzTraP2 26.3.1", "known_error": "In our tests on 28 metals, its plasma frequencies missed the measured ones by 13% in the median and were mostly too high, most of all in the magnets Fe and FeSn, at 1.7 and 2.6 times the measured."}, "notes": ["BoltzTraP2 interpolated the bands from 10410 irreducible k-points. The sums over the Fermi surface are at 300 K, without spin–orbit coupling. The plasma frequency is Drude's, unscreened. All electrons are taken to have one mean free path λ, which isn't calculated. Correlations that make electrons heavier are left out."], "values": {"plasma_frequency_eV": 8.25, "rms_fermi_velocity_1e5_m_per_s": 13.4, "resistivity_times_mean_free_path_1e-16_ohm_m2": 9.94, "lowest_plasma_frequency_eV": 8.02, "highest_plasma_frequency_eV": 8.57, "resistivity_times_mean_free_path_along_best_axis_1e-16_ohm_m2": 9.48, "resistivity_times_mean_free_path_along_worst_axis_1e-16_ohm_m2": 10.2}, "structure": {"cell": {"a": 3.62, "b": 4.148, "c": 16.762}, "sites": [["Mg", "2a", 0, 0, 0], ["Au", "2c", 0.5, 0.5, 0], ["Au", "4j", 0.5, 0, 0.1368], ["Zn", "4i", 0, 0, 0.2536], ["Zn", "4j", 0.5, 0, 0.3771]], "relaxed_in": "r²SCAN", "starting_structure": "a calculated one from the Alexandria database"}, "ground_state": {"method": "r²SCAN", "program": "dft", "energy_above_hull_meV_per_atom": 33, "magnetic_order": "none"}, "notes_on_the_results": {"notes": ["The plasma frequency is 8.57 eV along a, 8.15 along b and 8.02 along c, with a root mean square of 8.25. On their own k-mesh, these sums have 0.23 states per eV and atom at the Fermi level.", "The resistivity times λ is 9.48 × 10⁻¹⁶ Ω m² along a, 10.2 along b and 10.2 along c, with a harmonic mean of 9.94.", "The remaining notes are on the crystal's structure and ground state.", "The crystal's relaxation began in space group C2/m with 8 atoms in the primitive cell, and ended within 0.03 Å of the higher symmetry of space group Immm."]}, "run_times": {"this_property": ["r²SCAN single point with band energies, 17 runs (8 atoms, 384 k-points): from 8 s (bands at 184 k-points) to 27 s (bands at 432 k-points) on 16 vCPUs, summing to 5.3 min.", "BoltzTraP2, band interpolation and Boltzmann transport, 3 runs (8 atoms, 6 bands): from 18 s (432 irreducible k-points) to 19 s (1,400 irreducible k-points) on 4 vCPUs (AMD EPYC), summing to 56 s.", "BoltzTraP2, band interpolation and Boltzmann transport, 2 runs (8 atoms, 6 bands): 29 s (3,554 irreducible k-points) and 5.8 min (10,410 irreducible k-points) on 32 vCPUs (AMD EPYC).", "Together these used 4.8 vCPU-hours."]}}